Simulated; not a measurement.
{"fragment": "Hf(NH)Br4", "formula": "HfHNBr4", "face": "HfN(100)", "about": "Part of a network of reactions for the thermal atomic layer deposition of HfN on itself. The slab was cut from the crystal at rev-vdW-DF2's lattice (a = 4.529 Å), and is 6.9 Å thick, with its lowest 50% of atoms held and Hf and N outermost. In rev-vdW-DF2 it had the lowest surface energy of 6 endings with the film's own formula, of 6 low-index faces that aren't polar, each in its smallest cell. In rev-vdW-DF2's tests of this slab with Cl, CO and an adatom, a finer k-mesh than the energies' moved an energy of adsorption by up to 0.02 eV (1.1%), a wider cell (where the site was the same) by 0.01 eV (0.6%), and more held layers by 0.07 eV (3.0%), where the percentages are of those energies' mean size. Its low work function can bring the program's warning of density in the vacuum, but 7.5 Å more vacuum moved the energies of NH₃, NH₂ and Br by at most 0.001 eV (0.1% of their binding). Vibrations are taken on a rigid slab, so by the reduced mass the stretch of a bond to one of its N, other than H's, can be a quarter or more too low.", "method": "Plane-wave PAW DFT. rev-vdW-DF2 made the structures and vibrations, from starts that learned potentials proposed, and r²SCAN+rVV10, optB88-vdW and RPBE are single points on those structures. optB88-vdW is close kin to rev-vdW-DF2, so their agreement shows little, and RPBE has no dispersion, so it binds large fragments too weakly. A star marks what is adsorbed. Each fragment is alone in its cell on a clean face, where a film that grows is crowded and rough. Energies are electronic, with no zero-point energy unless they say so. The slab is Hf40N40, with its lowest 40 atoms held, in a cell of 1.03 nm² by 25 Å, with a dipole correction. Its k-mesh is 2×2 shifted for structures and 3×3 for energies, which are extrapolated from a Gaussian smearing of 0.2 eV. Each energy had a search for lower electronic states. rev-vdW-DF2's also tested for a magnet, and the other methods have spin only where it found one. Free molecules and solids were relaxed in rev-vdW-DF2 too, in cells and meshes of their own, and each method has one cutoff for them and the slab. Atoms count as bonded within 1.22 times the sum of their covalent radii plus 0.1 Å, and hollows of different stacking aren't told apart. Wavenumbers are with the slab held still, so by the reduced mass the stretch of a bond to one of its atoms is too low, by up to about half where that atom is much the lighter.", "search": "The learned potential PET-MAD relaxed 112 starts, which were made by docking it at random sites. It then tried 96 changes to the lowest. Another learned potential relaxed 144 more starts. DFT relaxed 2 of the proposed structures.", "known_errors": ["Against 9 binding energies of H, O and small molecules on Ru, Rh and Ir, derived from measurements, the mean absolute error was 0.33 eV (29% of the mean size) in rev-vdW-DF2, 0.49 (43%) in r²SCAN+rVV10, 0.33 (29%) in optB88-vdW and 0.29 (25%) in RPBE. In rev-vdW-DF2, all of them were too strong. RPBE's error is mostly that of NH₃ and two alkanes, which it binds too weakly or not at all. In rev-vdW-DF2, 7 differences between them of over 0.2 eV (0.61 on average) were 25% off, and 100% had the right sign. So rev-vdW-DF2 missed our pass mark (0.2 eV and 25%, with differences under 50% off and 85% right in sign). Trends between faces are barely tested. No measured case had a halogen, a precursor or a large ligand, or was on Mo or a compound.", "In all 26 whole reactions that were checked against tabulated enthalpies (of metal halides, carbonyls and RuO₄), all four methods put the way from the gaseous precursor to the film too far uphill, by a mean 1.6 to 1.9 eV a molecule (47% to 57% of the mean size). Their spread doesn't show this error, and how it's shared among the steps is unknown.", "A random 75 early fragments were searched again, about three times as hard and from another seed. In rev-vdW-DF2 that found a state over 0.1 eV lower (3% of a mean formation energy) in 6 of them, by at most 0.8 eV. The larger ones among them had had about 50 to 65 starts on PET-MAD, where later ones have 112."], "first_starts_that_became_something_else_on_PET-MAD": {"Hf(NH)Br3* + Br*": 7, "Hf(NH)Br2* + 2 Br*": 2}, "formation_energy_eV": {"reaction": "Hf(solid) + 4 HBr(g) + NH3(g) → Hf(NH)Br4* + 3 H2(g)", "rev-vdW-DF2": -11.06, "r²SCAN+rVV10": -12.3, "optB88-vdW": -11.71, "RPBE": -9.12, "range": "3.18 eV, 29% of their mean size (1.24 eV without RPBE)", "signs": "agree"}, "in_rev-vdW-DF2": {"bonded": "Hf to 4 Hf and 1 N; Br to 1 Hf (×3); N to 1 Hf", "bonds_to_the_slab_Å": {"Hf1–N(s)": [2.34], "Hf1–Hf(s)": [3.2, 3.46, 3.46, 3.58], "Br3–Hf(s)": [2.71], "Br4–Hf(s)": [2.71], "Br5–Hf(s)": [2.7], "N6–Hf(s)": [2.07]}, "own_bonds_Å": {"Hf1–Br2": 2.54, "Hf1–Br3": 2.71, "Hf1–Br4": 2.71, "Hf1–Br5": 2.88, "Hf1–N6": 1.99, "N6–H7": 1.02}, "bader_charge_e": -1.44, "bader_charges_e": {"Hf1": 2.15, "Br2": -0.59, "Br3": -0.64, "Br4": -0.64, "Br5": -0.67, "N6": -1.43, "H7": 0.37}, "work_function_eV": {"clean": 2.87, "with_it": 4.8}, "d_band_centre_of_the_bonded_atoms_when_clean_eV": 1.44, "largest_move_of_a_slab_atom_Å": 0.26, "wavenumbers_cm-1": "42 42 46 55 70 78 82 99 117 142 143 154 163 172 201 216 471 529 602 634 3431", "poses_and_their_eV_above_it_on_the_structures_mesh": [["Hf to 4 Hf and 1 N; Br to 1 Hf (×3); N to 1 Hf", 0.0], ["Br to 1 Hf (×4)", 1.06]], "structure_Å": "Hf1 0.00 0.00 2.54; Br2 0.06 0.12 5.08; Br3 -2.52 0.99 2.65; Br4 2.31 -1.41 2.65; Br5 -1.28 -2.57 2.67; N6 0.87 1.75 2.19; H7 1.19 2.40 2.91; Hf(s) 0.94 1.88 0.12; Hf(s) 1.97 -1.23 -0.03; Hf(s) -2.17 0.83 -0.03; Hf(s) -1.13 -2.25 0.00; N(s) -0.10 -0.19 0.21"}, "run_times": ["a search for a fragment's poses with the learned potential PET-MAD (87 atoms): 529 s on 16 vCPUs (AMD EPYC).", "relaxations with a learned potential, and not DFT (87 atoms): 18 s on one shared H100.", "rev-vdW-DF2 relaxation of a slab, 3 runs (80 to 87 atoms): 41 to 334 s each on 16 vCPUs (AMD EPYC).", "rev-vdW-DF2 single point on a slab, with a search for lower electronic states, 3 runs (80 to 87 atoms): 50 to 693 s each on 16 vCPUs (AMD EPYC, Intel Xeon).", "r²SCAN+rVV10 single point on a slab, with a search for lower electronic states, 2 runs (80 to 87 atoms): 185 to 406 s each on 16 vCPUs (AMD EPYC, Intel Xeon).", "optB88-vdW single point on a slab, with a search for lower electronic states, 2 runs (80 to 87 atoms): 68 to 154 s each on 16 vCPUs (AMD EPYC, Intel Xeon).", "RPBE single point on a slab, with a search for lower electronic states, 2 runs (80 to 87 atoms): 60 to 91 s each on 16 vCPUs (AMD EPYC, Intel Xeon).", "rev-vdW-DF2 force constants of an adsorbate by finite differences in the DFT code, 2 runs (87 atoms): 360 to 425 s each on 16 vCPUs (AMD EPYC)."]}